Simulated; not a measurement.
{"fragment": "SiHI", "formula": "SiHI", "face": "Mo₅Si₃(110)", "about": "Part of a network of reactions for the thermal atomic layer deposition of Mo5Si3 on itself. The slab was cut from the crystal at rev-vdW-DF2's lattice (a = 9.661, c = 4.905 Å), and is 6.8 Å thick, with its lowest 39% of atoms held and Si outermost. In rev-vdW-DF2 it had the lowest surface energy of 18 endings of 3 low-index faces that aren't polar, each in its smallest cell, at chemical potentials midway between those of the film's equilibria with its two neighbouring solids. In rev-vdW-DF2's tests of this slab with Cl, CO and an adatom, a finer k-mesh than the energies' moved an energy of adsorption by up to 0.01 eV (0.7%), a wider cell (where the site was the same) by 0.010 eV (0.5%), and more held layers by 0.11 eV (5.8%), where the percentages are of those energies' mean size.", "method": "Plane-wave PAW DFT. rev-vdW-DF2 made the structures and vibrations, from starts that learned potentials proposed, and r²SCAN+rVV10, optB88-vdW and RPBE are single points on those structures. optB88-vdW is close kin to rev-vdW-DF2, so their agreement shows little, and RPBE has no dispersion, so it binds large fragments too weakly. A star marks what is adsorbed. Each fragment is alone in its cell on a clean face, where a film that grows is crowded and rough. Energies are electronic, with no zero-point energy unless they say so. The slab is Mo30Si24, with its lowest 21 atoms held, in a cell of 1.01 nm² by 22.5 Å, with a dipole correction. Its k-mesh is 2×2 shifted for structures and 3×3 for energies, which are extrapolated from a Gaussian smearing of 0.2 eV. Each energy had a search for lower electronic states. rev-vdW-DF2's also tested for a magnet, and the other methods have spin only where it found one. Free molecules and solids were relaxed in rev-vdW-DF2 too, in cells and meshes of their own, and each method has one cutoff for them and the slab. Atoms count as bonded within 1.22 times the sum of their covalent radii plus 0.1 Å, and hollows of different stacking aren't told apart. Wavenumbers are with the slab held still, so by the reduced mass the stretch of a bond to one of its atoms is too low, by up to about half where that atom is much the lighter.", "search": "The learned potential PET-MAD relaxed 40 starts, which were made by docking it at random sites. It then tried 16 changes to the lowest. Another learned potential relaxed 96 more starts. DFT relaxed 5 of the proposed structures.", "known_errors": ["Against 9 binding energies of H, O and small molecules on Ru, Rh and Ir, derived from measurements, the mean absolute error was 0.33 eV (29% of the mean size) in rev-vdW-DF2, 0.49 (43%) in r²SCAN+rVV10, 0.33 (29%) in optB88-vdW and 0.29 (25%) in RPBE. In rev-vdW-DF2, all of them were too strong. RPBE's error is mostly that of NH₃ and two alkanes, which it binds too weakly or not at all. In rev-vdW-DF2, 7 differences between them of over 0.2 eV (0.61 on average) were 25% off, and 100% had the right sign. So rev-vdW-DF2 missed our pass mark (0.2 eV and 25%, with differences under 50% off and 85% right in sign). Trends between faces are barely tested. No measured case had a halogen, a precursor or a large ligand, or was on Mo or a compound.", "A random 75 early fragments were searched again, about three times as hard and from another seed. In rev-vdW-DF2 that found a state over 0.1 eV lower (3% of a mean formation energy) in 6 of them, by at most 0.8 eV. The larger ones among them had had about 50 to 65 starts on PET-MAD, where later ones have 112."], "first_starts_that_became_something_else_on_PET-MAD": {"SiH* + I*": 12}, "formation_energy_eV": {"reaction": "SiH4(g) + HI(g) → SiHI* + 2 H2(g)", "rev-vdW-DF2": -1.87, "r²SCAN+rVV10": -1.89, "optB88-vdW": -1.85, "RPBE": -1.16, "range": "0.73 eV, 43% of their mean size (0.04 eV without RPBE)", "signs": "agree"}, "in_rev-vdW-DF2": {"bonded": "Si to 2 Mo", "bonds_to_the_slab_Å": {"Si1–Mo(s)": [2.51, 2.51]}, "own_bonds_Å": {"Si1–H2": 1.5, "Si1–I3": 2.52}, "bader_charge_e": -0.2, "bader_charges_e": {"Si1": 0.93, "H2": -0.63, "I3": -0.51}, "work_function_eV": {"clean": 4.92, "with_it": 5.26}, "d_band_centre_of_the_bonded_atoms_when_clean_eV": -0.32, "largest_move_of_a_slab_atom_Å": 0.14, "wavenumbers_cm-1": "23 27 67 192 250 358 473 701 2081", "poses_and_their_eV_above_it_on_the_structures_mesh": [["Si to 2 Mo", 0.0], ["Si to 2 Mo and 1 Si; H to 1 Mo", 0.13], ["Si to 1 Mo and 1 Si", 0.4]], "structure_Å": "Si1 0.00 0.00 1.20; H2 -0.82 0.76 2.20; I3 1.49 -1.38 2.70; Mo(s) 1.01 0.97 -0.88; Mo(s) -0.89 -1.08 -0.88"}, "run_times": ["a search for a fragment's poses with the learned potential PET-MAD (57 atoms): 163 s on 16 vCPUs (Intel Xeon).", "relaxations with a learned potential, and not DFT (57 atoms): 6 s on one shared H100.", "rev-vdW-DF2 relaxation of a slab, 6 runs (54 to 57 atoms): 20 to 85 s each on 16 vCPUs (AMD EPYC, Intel Xeon).", "rev-vdW-DF2 single point on a slab, with a search for lower electronic states, 3 runs (54 to 57 atoms): 14 to 287 s each on 16 vCPUs (AMD EPYC, Intel Xeon).", "r²SCAN+rVV10 single point on a slab, with a search for lower electronic states, 2 runs (54 to 57 atoms): 105 to 156 s each on 16 vCPUs (Intel Xeon).", "optB88-vdW single point on a slab, with a search for lower electronic states, 2 runs (54 to 57 atoms): 19 to 34 s each on 16 vCPUs (AMD EPYC).", "RPBE single point on a slab, with a search for lower electronic states, 2 runs (54 to 57 atoms): 16 to 22 s each on 16 vCPUs (AMD EPYC).", "rev-vdW-DF2 force constants of an adsorbate by finite differences in the DFT code (57 atoms): 139 s on 16 vCPUs (AMD EPYC)."]}